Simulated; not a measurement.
{"formula": "Sc2Ni4AlGe3", "space_group": "P-4m2", "property": "relaxed structure and formation energy", "method": {"name": "r²SCAN", "program": "dft", "known_error": "On magnetic metals in our tests, it missed measured formation enthalpies by 0.08 eV per atom and volumes by 2% on average. Its competing phases and elements may have used any of our builds. Put on one zero, their energies agreed within 0.13 meV per atom in nine of ten, but about one magnetic run in fifty ended in another state."}, "notes": ["A learned potential took the relaxation's first steps, and DFT finished it. No distortion of lower symmetry was looked for, except any that an order of spins or orbitals brings, so the crystal may be unstable against one.", "The hull is built from a list of measured and predicted phases of these elements, in the same method. Most of those were relaxed by a learned potential and then loosely by DFT, which in a few left the potential's cell as it was.", "In our tests the cohesive energies of 22 transition metals missed by 0.4 eV per atom on average, and a compound carries its elements' errors in proportion.", "The states at the Fermi level are averaged over about 0.1 eV.", "A label such as Ni1 counts that element's sites, in the structure's order.", "The formation energy is relative to hcp Sc (ferromagnetic in r²SCAN, unlike the real metal; the moments lower that metal by about 40 meV per Sc atom), ferromagnetic fcc Ni, fcc Al and diamond Ge.", "Our list of phases has no other structure of this formula, so none was compared."], "caution": "Some of these results are doubtful; see the notes after them.", "values": {"formation_energy_eV_per_atom": -0.638, "energy_above_hull_meV_per_atom": 76, "cohesive_energy_eV_per_atom": 4.83, "band_gap_eV": 0.0, "states_at_fermi_level_per_eV_per_atom": 0.53, "unenhanced_sommerfeld_coefficient_mJ_per_K2_per_mol_of_atoms": 1.25, "density_g_per_cm3": 6.44, "volume_Å3_per_atom": 14.69, "magnetic_order": "antiferromagnetic", "kind_of_order_is_decided_in_this_method": false, "net_moment_μB_per_formula_unit": 0.0, "dimensions_of_bonding": 3, "is_polar": false, "nearest_neighbours_Å": {"Ni–Ge": 2.25, "Ni–Al": 2.38, "Sc–Ge": 2.92}, "neighbours": {"Sc": "6 Ge (4 at 2.92 and 2 at 3.18 Å), 8 Ni (4 at 2.92 and 4 at 3.15 Å) and 2 Al at 3.18 Å", "Ni1 and Ni2": "4 Ge at 2.35 Å, 4 Ni at 2.70 Å and 4 Sc at 3.15 Å [distorted cuboctahedron]", "Ni3": "3 Ge (1 at 2.25 and 2 at 2.38 Å), 2 Al at 2.38 Å and 4 Sc at 2.92 Å", "Al": "4 Ni at 2.38 Å, 4 Ge at 2.70 Å and 4 Sc at 3.18 Å [distorted cuboctahedron]", "Ge1": "4 Ni at 2.38 Å, 4 Al at 2.70 Å and 4 Sc at 3.18 Å [distorted cuboctahedron]", "Ge2": "5 Ni (1 at 2.25 and 4 at 2.35 Å) and 4 Sc at 2.92 Å"}, "shortest_distances_of_other_pairs_Å": {"Sc–Sc": 3.82, "Al–Al": 3.82, "Ge–Ge": 3.82}, "lowest_mixture_of_other_formulas": [{"formula": "Sc3Ni4Ge4", "space_group": "Immm", "share_of_atoms": 0.733, "formation_energy_eV_per_atom": -0.764, "structure_is_from": "the Materials Project"}, {"formula": "NiAl", "space_group": "Pm-3m", "share_of_atoms": 0.2, "formation_energy_eV_per_atom": -0.676, "structure_is_from": "the Materials Project"}, {"formula": "NiGe", "space_group": "Pnma", "share_of_atoms": 0.067, "formation_energy_eV_per_atom": -0.263, "structure_is_from": "the Materials Project"}], "energy_above_that_mixture_meV_per_atom": 76}, "structure": {"cell": {"a": 3.816, "c": 10.088}, "sites": [["Sc", "2g", 0, 0.5, 0.248], ["Ni", "1a", 0, 0, 0], ["Ni", "1b", 0.5, 0.5, 0], ["Ni", "2g", 0, 0.5, 0.6402], ["Al", "1c", 0.5, 0.5, 0.5], ["Ge", "1d", 0, 0, 0.5], ["Ge", "2g", 0, 0.5, 0.8636]], "relaxed_in": "r²SCAN", "before_relaxation": {"source": "a calculated one from the Alexandria database", "space_group": "P-4m2", "cell": {"a": 3.855, "c": 10.151}, "sites": [["Sc", "2g", 0, 0.5, 0.2483], ["Ni", "1a", 0, 0, 0], ["Ni", "1b", 0.5, 0.5, 0], ["Ni", "2g", 0, 0.5, 0.641], ["Al", "1c", 0.5, 0.5, 0.5], ["Ge", "1d", 0, 0, 0.5], ["Ge", "2g", 0, 0.5, 0.8646]]}}, "notes_on_the_results": {"notes": ["The magnetic order is undecided, since the lowest states are too close to rank with confidence. DFT often gives a metal weak moments that the real one lacks, so this one's may not be real."]}, "run_times": {"relaxation_and_ground_state": ["The learned potential PET-OMat, first guess at the structure, which DFT may not use (10 atoms): 8 s on 4 vCPUs (Intel Xeon).", "r²SCAN single point, 4 runs (10 atoms): from 12 s (256 k-points, light settings) to 55 s (588 k-points, spin-polarised) on 4 vCPUs (Intel Xeon), summing to 1.8 min.", "r²SCAN single point, 5 runs (spin-polarised): from 9 s (20 atoms, 128 k-points, light settings) to 44 s (40 atoms, 64 k-points, light settings) on 16 vCPUs, summing to 2.1 min.", "r²SCAN relaxation, 2 runs (spin-polarised): 8 s (10 atoms, 256 k-points, 5 steps) and 54 s (20 atoms, 324 k-points, 4 steps) on 16 vCPUs.", "r²SCAN single point (10 atoms, 256 k-points, spin-polarised, light settings): 2.2 min on 4 vCPUs (Intel Xeon).", "r²SCAN single point, 4 runs (20 atoms, 128 k-points, spin-polarised, light settings): 40 s to 2.9 min each on 16 vCPUs, summing to 6.2 min.", "r²SCAN single point with band energies (20 atoms, 324 k-points, bands at 111 k-points, spin-polarised): 50 s on 16 vCPUs (AMD EPYC).", "Together these used 3.0 vCPU-hours."]}}